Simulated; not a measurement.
{"reaction": "TeH(vinyl) → TeH2 + C2H2", "what": "β-Hydride elimination from vinyl in hydrido(vinyl)tellurium, in the gas", "ligands": {"vinyl": "vinyl"}, "about": "Each species is calculated as one uncharged molecule in vacuum, in its lowest form found, whatever its form in a real solid, liquid or vapour. Molecules are chosen to fill series, and some have never been made.", "series": ["β-Hydride elimination from vinyl in MH(vinyl), in the gas", "β-Hydride elimination from X in TeHX, in the gas"], "method": {"program": "The DFT code, in Gaussian basis sets, with all electrons and scalar relativity (X2C).", "structures": "Shapes, conformers and spins were searched with the learned potential OrbMol-v2. The lowest few of each spin were then relaxed in PBE0-D3(BJ), which also gave the harmonic vibrations. That used x2c-TZVPPall on C and H, and the energies' basis on other atoms.", "energies": "Single points on those structures, each with a search for lower electronic states, in x2c-TZVPPall (quadruple zeta from K on) with added diffuse functions, and with no counterpoise correction. Open shells are unrestricted, and so is a singlet where that lowers it. Each species has the spin that is lowest in ωB97M-V, which is the main method. ωB97M(2) is a double hybrid.", "CCSD(T)": "On restricted Hartree–Fock orbitals, in x2c-TZVPPall, plus MP2's change on going to x2c-QZVPPall with added diffuse functions. Hf to Hg instead have cc-pwCVTZ-PP and cc-pwCVQZ-PP, with core potentials. The valence is correlated, with any shells just under it, and the rest is frozen. It isn't extrapolated to a complete basis.", "thermal_terms": "An ideal gas at 1 bar, of rigid rotors with PBE0-D3(BJ)'s unscaled harmonic vibrations. The entropy of modes under about 100 cm⁻¹ is damped by Grimme's formula. Only one conformer counts, so entropies and free energies of floppy molecules are rough. All the methods share these terms, and the spin–orbit shift.", "charges_and_bond_orders": "Intrinsic charges and spin populations come from the DFT code's own form of intrinsic atomic orbitals, and bond orders are Wiberg–Mayer indices in similar orbitals.", "spin_orbit_coupling": "Its shift is that of self-consistent two-component PBE0, in a triple-zeta basis with spin–orbit core potentials on heavy atoms. A light degenerate radical has its first-order lowering instead, and a free F, Cl or Br atom has its hydride's shift plus that lowering (an atom's from the DFT code's built-in PBE atom)."}, "check_against_measurements": "This kind of step is unchecked, as the check had no such case. On 16 measured enthalpies of reductive elimination (of H2, CH4, SiH4 or a halogen, mostly from groups 13 and 14), ωB97M-V is off by a mean of 11 kJ/mol (3.7%), and passes the marks that were set beforehand.", "check_of_the_search": "Of 139 random reactions that were searched again, with 2.5 times the effort and other random starts, 0 of 263 species and 2 of 32 saddles came out over 4 kJ/mol lower. The largest fall in a barrier was 41 kJ/mol (13%). The reaction enthalpies moved by a mean of 0.1 kJ/mol (0.04%). That leaves out 1 whose repeat hadn't ended.", "doubts": ["Some of these results are doubtful; see the notes after them."], "products_less_reactants": {"enthalpy_at_298_K_kJ_per_mol": {"ωB97M-V": 137.3, "PBE0-D3(BJ)": 160.2, "r²SCAN-D4": 152.2, "ωB97M(2)": 135.0, "CCSD(T)": 133.8}, "agreement": "The 5 values agree on its sign. They span 26 kJ/mol, or 19% of ωB97M-V's.", "its_parts_kJ_per_mol": {"ωB97M-V electronic energy": 156.0, "spin–orbit shift": 0.0, "PBE0-D3(BJ) zero-point energy": -23.9, "heating to 298 K": 5.1}, "PBE0-D3(BJ)_entropy_at_298_K_J_per_mol_K": 122, "ωB97M-V_Gibbs_energy_at_1_bar_kJ_per_mol": {"298 K": 101, "500 K": 75, "700 K": 50}, "D3(BJ)_dispersion's_part_of_PBE0's_value_kJ_per_mol": 6.9}, "barrier": {"path": "One step, in the reactant's spin, in which a hydrogen moves from the ligand's β carbon to the centre, through a four-membered ring. No other mechanism was searched, and one may be faster.", "search": "It's the lowest found in 16 tries with the learned potential OrbMol-v2, refined in PBE0-D3(BJ). It was followed downhill to both sides in PBE0-D3(BJ) too.", "check_against_measurements": "This reaction counts as unchecked, as the check had too few cases like it. A check on 9 measured activation energies (of β-hydride elimination from alkyls of B, Al and Ga, and of the decay of SiH4, Si2H6 and GeH4) missed its marks, as only 5 gave a saddle in PBE0. With ωB97M-V added for such saddles, 9 of the same cases give one, and ωB97M-V is off by a mean of 10 kJ/mol (6.3%), and most on Si2H6, whose saddle lies under its products. Its changes between like molecules are 83% off, and too few are clear for a verdict.", "from_the_separate_reactants_to_the_saddle_without_tunnelling": {"enthalpy_at_298_K_kJ_per_mol": {"ωB97M-V": 251.0, "PBE0-D3(BJ)": 251.6, "r²SCAN-D4": 237.0, "ωB97M(2)": 262.5}, "agreement": "The 4 values agree on its sign. They span 26 kJ/mol, or 10% of ωB97M-V's.", "no_value": {"CCSD(T)": "A species has opposed spins, which this run wasn't set up to hold."}, "its_parts_kJ_per_mol": {"ωB97M-V electronic energy": 283.5, "spin–orbit shift": -20.2, "PBE0-D3(BJ) zero-point energy": -16.4, "heating to 298 K": 4.2}, "PBE0-D3(BJ)_entropy_at_298_K_J_per_mol_K": 41, "ωB97M-V_Gibbs_energy_at_1_bar_kJ_per_mol": {"298 K": 239, "500 K": 233, "700 K": 228}, "D3(BJ)_dispersion's_part_of_PBE0's_value_kJ_per_mol": 2.3}, "saddle_in_PBE0-D3(BJ)": {"imaginary_wavenumber_cm⁻¹": 123, "breaking": [{"bond": "C–H", "length_Å": 1.096, "order": 0.88}, {"bond": "Te–C", "length_Å": 4.34, "order": 0.0}], "forming": [{"bond": "Te–H", "length_Å": 3.003, "order": 0.0}], "moving_hydrogen's_intrinsic_charge_e": 0.18, "centre's_intrinsic_charge_e": -0.01, "atoms_Å": "Te 0.000 0.000 0.000; H 0.307 1.593 0.347; C 3.603 0.050 0.326; C 4.181 -1.115 0.340; H 2.941 0.344 -0.498; H 3.749 0.786 1.111; H 4.210 -2.012 -0.259"}}, "rates": {"method": "Transition-state theory for this one path, with no tunnelling or recrossing. It's capped where the step or its reverse would outrun the collisions of hard spheres 5 Å across. It's the forward rate alone, in the high-pressure limit, so a small molecule at a reactor's pressure can be far slower, and a surface far faster. The rates aren't checked against measurements, and an error of 10 kJ/mol changes one 8-fold at 300 °C. The methods share their entropies, whose error can be tenfold too, and isn't in the spread.", "200 °C": {"log10_of_the_rate_per_s": {"ωB97M-V": -12.8, "PBE0-D3(BJ)": -12.9, "r²SCAN-D4": -11.2, "ωB97M(2)": -14.1}, "spread_across_methods_in_powers_of_ten": 2.8, "in_ωB97M-V": {"set_by": "the saddle", "ΔH_kJ_per_mol": 252, "log10_of_the_prefactor_of_exp(−ΔH/RT)_per_s": 15.0}}, "300 °C": {"log10_of_the_rate_per_s": {"ωB97M-V": -8.0, "PBE0-D3(BJ)": -8.0, "r²SCAN-D4": -6.7, "ωB97M(2)": -9.0}, "spread_across_methods_in_powers_of_ten": 2.3, "in_ωB97M-V": {"set_by": "the saddle", "ΔH_kJ_per_mol": 252, "log10_of_the_prefactor_of_exp(−ΔH/RT)_per_s": 15.0}}, "400 °C": {"log10_of_the_rate_per_s": {"ωB97M-V": -4.6, "PBE0-D3(BJ)": -4.6, "r²SCAN-D4": -3.5, "ωB97M(2)": -5.5}, "spread_across_methods_in_powers_of_ten": 2.0, "in_ωB97M-V": {"set_by": "the saddle", "ΔH_kJ_per_mol": 252, "log10_of_the_prefactor_of_exp(−ΔH/RT)_per_s": 15.0}}}, "species": [{"species": "TeH(vinyl)", "name": "hydrido(vinyl)tellurium", "formula": "C2H4Te", "spin": "singlet", "starts_relaxed": {"by the learned potential": 32, "by DFT, until clearly higher": 4}, "in_PBE0-D3(BJ)": {"bonds_to_the_centre": [{"ligand": "H", "count": 1, "distances_Å": {"Te–H": 1.658}, "bond_order": 0.98, "relaxed_force_constant_N_per_m": 271, "ligand's_intrinsic_charge_e": -0.02}, {"ligand": "vinyl", "count": 1, "distances_Å": {"Te–C": 2.094}, "bond_order": 1.02, "relaxed_force_constant_N_per_m": 242, "ligand's_intrinsic_charge_e": -0.18}], "angles_degrees": {"C–Te–H": [93]}, "centre's_charge_e": {"intrinsic": 0.2, "Bader": 0.49}, "dipole_moment_D": 0.71, "highest_filled_level_eV": -6.15, "orbital_gap_eV": 5.3, "zero_point_energy_kJ_per_mol": 126.5, "entropy_at_298_K_J_per_mol_K": 306, "strongest_harmonic_infrared_bands_[cm⁻¹,km/mol]": [[946, 33], [996, 20], [1263, 29], [1658, 35], [2152, 42]], "atoms_Å": "Te 0.000 0.000 0.000; H -1.638 -0.185 0.180; C 0.722 1.402 -2.590; C -0.161 0.613 -1.996; H 0.633 1.632 -3.646; H 1.558 1.845 -2.062; H -0.993 0.185 -2.542"}}, {"species": "TeH2", "name": "tellurium dihydride", "formula": "H2Te", "spin": "singlet", "starts_relaxed": {"by the learned potential": 8, "by DFT, until clearly higher": 3}, "in_PBE0-D3(BJ)": {"bonds_to_the_centre": [{"ligand": "H", "count": 2, "distances_Å": {"Te–H": 1.656}, "bond_order": 1.0, "relaxed_force_constant_N_per_m": 276, "ligand's_intrinsic_charge_e": -0.01}], "angles_degrees": {"H–Te–H": [90]}, "centre's_charge_e": {"intrinsic": 0.01, "Bader": 0.42}, "dipole_moment_D": 0.21, "highest_filled_level_eV": -6.61, "orbital_gap_eV": 5.82, "zero_point_energy_kJ_per_mol": 31.2, "entropy_at_298_K_J_per_mol_K": 228, "strongest_harmonic_infrared_bands_[cm⁻¹,km/mol]": [[885, 11], [2166, 65]], "atoms_Å": "Te 0.000 0.000 0.000; H -1.625 -0.121 -0.298; H 0.257 -1.462 -0.734"}}, {"species": "C2H2", "name": "acetylene", "formula": "C2H2", "smiles": "C#C", "spin": "singlet"}], "notes_on_the_results": {"doubts": ["In ωB97M-V, the saddle is a mixture of spins (⟨S²⟩ is 1.00, against 0.00 for a pure singlet), and its energy isn't corrected for that.", "CCSD(T) is unsure for the saddle, whose T1 diagnostic is 0.068.", "The DFT code warned of the saddle in CCSD(T) (failed full ci check), so that method's value is less sure."]}, "run_times": ["search over shapes, conformers and spins, with the learned potential OrbMol-v2, 3 runs (3 to 7 atoms): 14 to 35 s each on 4 vCPUs (AMD EPYC).", "PBE0-D3(BJ) relaxations and vibrations, in the DFT code, 3 runs (3 to 7 atoms): 8 to 181 s each on 4 vCPUs (AMD EPYC).", "single points in four functionals, with PBE0's charges and bond orders, in the DFT code, 4 runs (3 to 7 atoms): 13 to 116 s each on 4 vCPUs (AMD EPYC).", "PBE0 single points without and with spin–orbit coupling, in the DFT code, 4 runs (3 to 7 atoms): 3 to 50 s each on 4 vCPUs (AMD EPYC).", "CCSD(T) in a triple-zeta basis, and MP2 in a quadruple-zeta one, in the DFT code, 2 runs (7 atoms): 19 to 54 s each on 8 vCPUs (AMD EPYC).", "CCSD(T) in a triple-zeta basis, and MP2 in a quadruple-zeta one, in the DFT code, 2 runs (3 to 4 atoms): 4 to 8 s each on 4 vCPUs (AMD EPYC).", "search for the saddle point, with the learned potential OrbMol-v2 (7 atoms): 114 s on 4 vCPUs (AMD EPYC).", "PBE0-D3(BJ) saddle search and vibrations, in the DFT code (7 atoms): 502 s on 4 vCPUs (AMD EPYC)."]}